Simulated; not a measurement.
{"formula": "Sc2HfZr4", "space_group": "R3m", "property": "magnetic moments under pressure", "method": {"name": "r²SCAN, from cells of slightly less and more volume with the shape and atoms relaxed, at 0 K", "program": "dft", "known_error": "In our tests of r²SCAN on three strongly magnetic metals, the net moment's fall with pressure was within 12% of the measured one in two of them, but three times too small in YFe₂, and in 29 crystals whose d ln m/d ln V was 1 or more, another meta-GGA found no magnetic order in half, and typically differed by a factor of two in the rest."}, "notes": ["The values leave out spin–orbit coupling."], "caution": "The crystal's structure or ground state is in some doubt; see the notes after the results.", "structure": {"cell": {"a": 3.251, "c": 54.227}, "sites": [["Sc", "3a", 0, 0, 0], ["Sc", "3a", 0, 0, 0.0957], ["Hf", "3a", 0, 0, 0.1913], ["Zr", "3a", 0, 0, 0.2851], ["Zr", "3a", 0, 0, 0.3806], ["Zr", "3a", 0, 0, 0.8119], ["Zr", "3a", 0, 0, 0.9046]], "relaxed_in": "r²SCAN", "starting_structure": "a calculated one from the Alexandria database"}, "values": {"log_moment_slope_with_log_volume": null, "hydrostatic_bulk_modulus_GPa": 82.8}, "ground_state": {"method": "r²SCAN", "program": "dft", "energy_above_hull_meV_per_atom": 56, "magnetic_order": "ferromagnetic", "kind_of_order_is_decided_in_this_method": false}, "notes_on_the_results": {"notes": ["With 2% less and more volume (steps of 0.02 in ln V), and the shape and atoms relaxed, in the same magnetic order, the pressure changes by +1.71 and −1.60 GPa, which is a bulk modulus of 82.8 GPa. Each 1% of volume changes a by 0.33% and c by 0.35%.", "The remaining notes are on the crystal's structure and ground state.", "The magnetic order is undecided, since the lowest states are too close to rank with confidence. DFT often gives a metal weak moments that the real one lacks, so this one's may not be real."]}, "run_times": {"this_property": ["r²SCAN relaxation in a fixed cell, 5 runs (7 atoms, 625 k-points, spin-polarised): from 54 s (2 steps) to 1.7 min (4 steps) on 16 vCPUs (AMD EPYC), summing to 6.5 min."]}}